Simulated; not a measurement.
{"title": "The resistivity that dilute La adds to Cu", "method": "Plane-wave PAW DFT in our DFT code, at 570 eV with a Fermi–Dirac smearing of 0.1 eV. In a small cell of 64 sites, r²SCAN relaxed each defect from one or more shaken starts with no symmetry, and the lowest end was searched for lower electronic and magnetic states in each functional but LAK, which is run without spin, and only where r²SCAN finds no moment. A moment that gains under 0.01 eV is dropped. That form, and up to two within 0.2 eV of it, were then relaxed with their symmetry held in a large cell of 216 sites at the crystal's own lattice, which chose between them. The resistivity is that of a lone defect in the infinite metal, to all orders in the large cell's self-consistent potential (on 4×4×4 k-points), and is averaged over its equivalent sites and orientations. One at.% is one defect for each 100 of the crystal's atoms. PBEsol, RPBE and LAK take the same structure, scaled to their own volume of the crystal. It's the cold, dilute limit, with no phonons, clusters or Kondo effect, and with no spin–orbit coupling unless that is named.", "our tests": "In our r²SCAN tests on about ten symmetric defects in six good metals, a denser mesh or a smearing of 0.04 eV changed the resistivity by at most 2%, and a cell of half the size by at most 4% (or 5% for one very weak scatterer). On 28 impurities' places, about twice as many fresh starts of the same kinds found nothing lower by more than about 0.01 eV, but other kinds of start often did. The functionals' spread is no bound on the error. Where H, B, C, N, O, F, P, S, Cl or Ar stands for a host atom, it was also searched from farther off that site. That found a lower form or pair at about one site in five, as their records say. Other guests had that search only in a few roomy hosts. About 600 of the searched sites also had a wider search in VASP, which led to a still lower form or pair at about 4% of them, so some of the rest probably have one too.", "lab check": "This method passed its lab check on elemental metals. The main method differed from the measured residual resistivities of 67 solutes and vacancies, in 12 elemental metals, by 30% on average, where our limit for passing is 35%. The 6 vacancies were off by a factor of 1.6 on average (5 too high), and the 12 solutes in cobalt by a factor of 1.6 on average (11 too low). The worst was a magnetic solute, too low by a factor of 4.9 in r²SCAN, but within a quarter in three other functionals. The main method differed from 6 less certain values, among them Ru's only two, by a factor of 2.3 on average. We found no measurement for Rh, Ir or a compound.", "host": {"formula": "Cu", "structure": "fcc", "space group": "Fm-3m (225)", "a, b and c in r²SCAN, Å": [3.576, 3.576, 3.576]}, "defects": [{"defect": "La on the Cu site", "the added resistivity in the dilute limit, in µΩ·cm per at.%, as a mean over directions": {"r²SCAN": 12.5, "PBEsol": 12.3, "RPBE": 11.8, "LAK": 12.4}, "the methods' range, as % of their mean": 6, "that resistivity from the small cell, in r²SCAN": {"relaxed": 12.8, "with the host's atoms left on their sites": 14.1}, "the relaxed defect, in r²SCAN": {"nearest atoms' distances from it, Å (and those of their sites in the perfect crystal)": ["12 Cu at 2.73 (2.53)"], "largest move of a host atom, Å": 0.2, "swelling of the crystal at a fixed number of sites, Å³, from the stress": 23.4, "Bader charge, e": 1.11}, "search": {"starts": 1}, "doubts": ["Some of these results are doubtful; see the notes after them."], "notes_on_the_results": {"doubts": ["Its r²SCAN energy of formation is about 0.3 eV lower than in the small cell, and so may not have converged."]}}], "series": ["The resistivity of La in place of an atom in conductors for wiring", "The resistivity of foreign atoms on the Cu site of Cu"], "structures, in r²SCAN": {"crystal": {"primitive vectors, Å": [[0.0, 1.7879, 1.7879], [1.7879, 0.0, 1.7879], [1.7879, 1.7879, 0.0]], "atoms, Å": ["Cu 0 0 0"], "supercell, in primitive vectors": [[6, 0, 0], [0, 6, 0], [0, 0, 6]]}, "La on the Cu site": {"place in the crystal, Å": [0.0, 0.0, 0.0], "nearest atoms, from there": ["La 0 0 0", "Cu 1.928 1.928 0", "Cu -1.928 -1.928 0", "Cu 1.928 0 1.928", "Cu 0 -1.928 1.928", "Cu -1.928 0 -1.928", "Cu 0 1.928 -1.928", "Cu 0 1.928 1.928", "Cu -1.928 0 1.928", "Cu -1.928 1.928 0", "Cu 0 -1.928 -1.928", "Cu 1.928 0 -1.928", "Cu 1.928 -1.928 0", "Cu 0 0 3.563", "Cu 0 3.563 0", "Cu -3.563 0 0", "Cu 3.563 0 0", "Cu 0 -3.563 0", "Cu 0 0 -3.563"]}}, "run_times": ["r²SCAN relaxation of the perfect crystal in our DFT code (1 atoms): 4 s on 8 vCPUs (AMD EPYC).", "r²SCAN relaxations from several starts, without symmetry, in our DFT code (64 atoms): 873 s on 16 vCPUs (Intel Xeon 6975P-C).", "r²SCAN search for lower electronic states in our DFT code (64 atoms): 751 s on 16 vCPUs (Intel Xeon).", "PBEsol stresses of the perfect crystal, for its volume, in our DFT code (1 atoms): 5 s on 8 vCPUs (AMD EPYC).", "PBEsol search for lower electronic states in our DFT code (64 atoms): 168 s on 16 vCPUs (Intel Xeon 6975P-C).", "RPBE stresses of the perfect crystal, for its volume, in our DFT code (1 atoms): 6 s on 8 vCPUs (AMD EPYC).", "RPBE search for lower electronic states in our DFT code (64 atoms): 184 s on 16 vCPUs (AMD EPYC).", "r²SCAN relaxation in our DFT code (216 atoms): 168 s on 16 vCPUs (Intel Xeon).", "r²SCAN residual resistivity in our DFT code, 3 runs (64 to 216 atoms): 34 to 384 s each on 16 vCPUs (AMD EPYC).", "PBEsol residual resistivity in our DFT code (216 atoms): 610 s on 16 vCPUs (Intel Xeon).", "RPBE residual resistivity in our DFT code (216 atoms): 467 s on 16 vCPUs (Intel Xeon).", "LAK stresses of the perfect crystal, for its volume, in our DFT code (1 atoms): 6 s on 8 vCPUs (AMD EPYC).", "LAK residual resistivity in our DFT code (216 atoms): 1,101 s on 16 vCPUs (Intel Xeon).", "r²SCAN single point on the perfect supercell in our DFT code, 2 runs (64 to 216 atoms): 12 to 35 s each on 16 vCPUs (AMD EPYC).", "PBEsol single point on the perfect supercell in our DFT code (216 atoms): 30 s on 16 vCPUs (AMD EPYC).", "RPBE single point on the perfect supercell in our DFT code (216 atoms): 32 s on 16 vCPUs (AMD EPYC).", "r²SCAN stresses of the perfect crystal, for its volume, in our DFT code (1 atoms): 7 s on 8 vCPUs (AMD EPYC)."]}